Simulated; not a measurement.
{"formula": "GaSnCl3", "space_group": "R-3", "property": "electric field gradients and quadrupole couplings", "method": {"name": "r²SCAN+rVV10", "program": "dft", "known_error": "In our tests on 74 crystals, 83 quadrupole couplings of various elements lay typically 10% from the measured ones, and within 25% four times in five, though small ones can be far off."}, "notes": ["The gradients are for atoms at rest. Vzz is the tensor's principal value of largest size. A coupling is the size of eQVzz/h, for the isotope's tabulated quadrupole moment Q (Stone, IAEA, INDC(NDS)-0833, 2021).", "Spin–orbit coupling is left out, which can move the gradients at and beside Sn. In our tests it moved some heavy elements' by next to nothing, and Bi's in Bi₂Se₃ by over half.", "The remaining notes are on the crystal's structure and ground state.", "The gap of a halide in r²SCAN+rVV10 is typically 25 to 35% too narrow, by our tests."], "caution": "The crystal's structure or ground state is in some doubt; see the notes after the results.", "values": {"sites": {"Ga": {"Vzz_1e21_V_per_m2": -1.86, "asymmetry": 0.0, "isotope": "69Ga", "quadrupole_coupling_size_MHz": 7.71, "highest_NQR_line_MHz": 3.85}, "Sn": {"Vzz_1e21_V_per_m2": -14.0, "asymmetry": 0.0}, "Cl": {"Vzz_1e21_V_per_m2": 8.41, "asymmetry": 0.55, "Vzz_axis": "towards a neighbouring Sn", "isotope": "35Cl", "quadrupole_coupling_size_MHz": 16.6, "highest_NQR_line_MHz": 8.71}}}, "structure": {"cell": {"a": 8.015, "c": 15.082}, "sites": [["Ga", "6c", 0, 0, 0.1135], ["Sn", "6c", 0, 0, 0.3606], ["Cl", "18f", 0.0008, 0.2509, 0.7498]], "relaxed_in": "r²SCAN+rVV10", "starting_structure": "a guess, made by putting other elements into another crystal's structure, and relaxing or resizing it with learned potentials"}, "ground_state": {"method": "r²SCAN+rVV10", "program": "dft", "energy_above_hull_meV_per_atom": 109, "magnetic_order": "none"}, "notes_on_the_results": {"notes": ["By Löwdin's projections, Cl's p orbital along the axis of Vzz holds 1.70 electrons, and the two across it 1.85 each on average. These counts move charge from anions to cations, so they compare only between sites with like neighbours, and to about 0.03 electron. In our tests an imbalance of under 0.2 electron followed the gradient poorly.", "The remaining notes are on the crystal's structure and ground state.", "The crystal's relaxation moved far from the starting structure."]}, "run_times": {"this_property": ["r²SCAN+rVV10 single point with electric field gradients (10 atoms, 162 k-points): 34 s on 4 vCPUs (Intel Xeon).", "r²SCAN+rVV10 single point (10 atoms, 162 k-points): 23 s on 4 vCPUs (Intel Xeon).", "Together these used 3.8 vCPU-minutes."]}}